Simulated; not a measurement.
{"formula": "V2WCr3", "space_group": "Cmmm", "property": "Bader charges", "method": {"name": "r²SCAN, with Bader's analysis of the density", "program": "our DFT code", "known_error": "In our tests on over 100 crystals, our DFT code's and VASP's mean charges of an element differed by 0.01 e in the median, and by about 0.3 e at most, in perchlorates, where our DFT code's match a calculation with all the electrons."}, "notes": ["Sites are numbered by element in the order of the structure's list, and are given only where an element's atoms differ by 0.05 e or more.", "A Bader charge is not an oxidation state: in a salt it's usually smaller, and in an alloy it also counts how the atoms share the space.", "Our own script averages the atoms' charges, and gives any maximum of the density on a bond between two like atoms of a non-metal or metalloid to those atoms.", "Electrons between the atoms, as in an electride, count as an atom's unless the density has a maximum there.", "The values leave out spin–orbit coupling.", "The remaining notes are on the crystal's structure and ground state.", "r²SCAN puts the magnetic metals Cr, Fe and Co too low in energy beside many of their compounds, so one that has been made can seem unstable, most of all where that element is among its competing phases.", "r²SCAN can give a metal moments that are too large, or that the real one lacks, and can choose the wrong order."], "values": {"mean_charges_e": {"V": 0.57, "W": -0.63, "Cr": -0.17}, "charges_of_unlike_sites_e": {"Cr1": -0.04, "Cr2": -0.24}, "mean_basin_volumes_Å3": {"V": 11.2, "W": 17.8, "Cr": 12.7}}, "structure": {"cell": {"a": 4.205, "b": 12.53, "c": 2.97}, "sites": [["V", "4i", 0, 0.3316, 0], ["W", "2a", 0, 0, 0], ["Cr", "2c", 0.5, 0, 0.5], ["Cr", "4j", 0, 0.1685, 0.5]], "relaxed_in": "r²SCAN", "starting_structure": "a calculated one from the Alexandria database"}, "ground_state": {"method": "r²SCAN", "program": "our DFT code", "energy_above_hull_meV_per_atom": 80, "magnetic_order": "ferrimagnetic"}, "run_times": {"this_property": ["Our DFT code, r²SCAN single point with Bader charges (6 atoms, 1,056 k-points, spin-polarised): 2.1 min on 4 vCPUs (AMD EPYC)."]}}